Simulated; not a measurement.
{"formula": "BaTb2NiO5", "space_group": "Immm", "property": "magnetic ground state among collinear orders", "method": {"name": "r²SCAN+U (U = 2.4 eV on Ni)", "program": "our DFT code", "known_error": "On oxides and halides with a U in our tests, it told rightly whether a magnet has a net moment or is an antiferromagnet in 158 of 184, missed measured ordered moments by 0.3 μB on average, and gave an order to 10 of 11 that really have none. Its competing phases and elements may have used one too. Put on one zero, their energies agreed within 0.13 meV per atom in nine of ten, but about one magnetic run in fifty ended in another state."}, "notes": ["The moments are spins alone, and a site's is that within a sphere whose radius is about 0.4 of its atom's shortest bond.", "A label such as O2 counts that element's sites, in the structure's order.", "Tb is calculated as trivalent, with its 4f electrons held in the core, so their moment and levels are left out. Its PAW file is pslibrary's, regenerated with an added f projector that was set by agreement with VASP.", "Tb's filled 4f level can really lie above the anions' bands, and narrow the gap greatly.", "In our tests on oxides of divalent Mn or Ni, the gap in r²SCAN with a U was mostly too narrow, by up to 1.8 eV."], "caution": "Some of these results are doubtful; see the notes after them.", "structure": {"cell": {"a": 3.775, "b": 5.781, "c": 11.396}, "sites": [["Ba", "2a", 0, 0, 0], ["Tb", "4j", 0.5, 0, 0.2971], ["Ni", "2c", 0.5, 0.5, 0], ["O", "2d", 0.5, 0, 0.5], ["O", "8l", 0, 0.2401, 0.3512]], "relaxed_in": "r²SCAN+U (U = 2.4 eV on Ni)", "starting_structure": "a calculated one from the Materials Project"}, "values": {"magnetic_order_without_4f_moments": "antiferromagnetic", "kind_of_order_is_decided_in_this_method": true, "net_moment_without_4f_moments_μB_per_formula_unit": 0.0, "site_moments_without_4f_moments_μB": {"Ni": [1.61, -1.61], "O2": [0.05, -0.05]}, "list_of_orders": [{"order": "the ground state's order (spins opposed in all of the Ni–Ni pairs at 3.78 Å, none at 5.78 Å and half at 6.66 Å)", "energy_meV_per_magnetic_atom": -57}, {"order": "spins opposed in all of the Ni–Ni pairs at 3.78 Å, all at 5.78 Å and half at 6.66 Å", "energy_meV_per_magnetic_atom": -57}, {"order": "spins opposed in none of the Ni–Ni pairs at 3.78 Å, none at 5.78 Å and all at 6.66 Å", "energy_meV_per_magnetic_atom": -0.8}, {"order": "spins opposed in none of the Ni–Ni pairs at 3.78 Å, all at 5.78 Å and half at 6.66 Å", "energy_meV_per_magnetic_atom": -0.5}, {"order": "parallel spins", "energy_meV_per_magnetic_atom": 0}]}, "ground_state": {"method": "r²SCAN+U", "program": "our DFT code", "energy_above_hull_meV_per_atom": 3}, "notes_on_the_results": {"notes": ["By their coarse meshes of k-points, the list's energies can be several meV off.", "Spins are opposed in all of the Ni–Ni pairs at 3.78 Å. The spins form alternating (101) layers, 3.6 Å apart. The pairs that O bridges at over 140° are Ni–O–Ni at 3.78 Å (180°), all opposed.", "This is the lowest state found from six collinear starts. The list's distances and energies, per Ni, are from rougher runs with fewer k-points, on the structure relaxed from parallel spins. With the full k-points, and relaxed only where that promised a gain, this state lies 57 meV per Ni below parallel spins. Relaxing this order promised next to no gain, so its structure is the one to which the parallel start relaxed. The list leaves out the state without moments, which lies at +1713."]}}